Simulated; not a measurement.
{"material": "monolayer Bi₂Se₃ on Sb(0001)", "family": "contacts to monolayer semiconductors", "design": {"channel": "Bi2Se3", "contact": "Sb", "face": null}, "system": "monolayer Bi₂Se₃ on Sb(0001)", "channel": "Bi₂Se₃", "contact": "Sb", "contact_structure": "arsenic type", "contact_face": "(0001)", "method": "One unstrained sheet on a slab of the contact, relaxed in r²SCAN+rVV10 by our DFT code, with 0.1 eV of Gaussian smearing, from a structure that the learned potential PET-MAD had chosen and relaxed. The Fermi level and the electrostatic potential are from r²SCAN+rVV10 single points in our DFT code. The work of separation is from r²SCAN+rVV10 single points on the whole and its two parts, in our DFT code. The free sheet's HSE06 band edges, from our DFT code, with spin–orbit shifts from HSE06 runs with and without the coupling in our DFT code, are placed by the electrostatic potential at the sheet's innermost atoms. The values are the cells' weighted mean. The check against measurements used spin–orbit shifts from r²SCAN+rVV10 in VASP, and wasn't repeated with the shifts that are used here.", "check_against_measurements": {"summary": "Against published spectra of 18 monolayers on clean conductors (such as those of Bruix et al.), hole barriers were 0.20 eV off (root mean square, and 0.64 at worst), and the change from one channel to another 0.13 eV off, while three monolayer transistors' electron barriers (Xing et al. and Liu et al.) were 0.16 to 0.63 eV under the calculated ones. The change from one contact to another is much less sure: in those spectra it was 0.23 eV off, no better than predicting no change (0.20), and in devices, mostly of thicker flakes that were calculated as one sheet, it was 0.34 eV off against 0.42, a gain that rests on one laboratory's series, with only 5 of 14 large calculated changes measured at half their size or more. One more measured contact gave no result, as its relaxation didn't settle. A later comparison, with one spectrum each of MoSSe, WSSe, PtTe₂, phosphorene, arsenene and PbI₂ (such as that of Sakano et al.), was worse: their hole barriers were 0.38 eV off (0.73 for phosphorene), and a change of channel 0.41 eV, against 0.73 for predicting none. Beyond those, only the dichalcogenides of Mo and W, PtSe₂, InSe and GaSe were compared. The other properties, the metallic compounds and most of the other contacts weren't.", "properties": {"electron barrier": {"bar": "missed, with an error of 0.23 eV in a change of contact in spectra, against 0.20 for predicting no change, though it met the bar in devices and, over all the spectra, for a change of channel", "least_change_taken_as_resolved": "0.45 eV"}, "hole barrier": {"bar": "missed, with an error of 0.23 eV in a change of contact in spectra, against 0.20 for predicting no change, though it met the bar in devices and, over all the spectra, for a change of channel", "least_change_taken_as_resolved": "0.45 eV"}}, "failed": {"a barrier's change between two contacts, against spectra": "an error in a change of 0.23 eV, against a bar of 0.40 and 0.20 for predicting no change, though it beat that against devices"}}, "limits": "This is an ideal, clean and static contact to an undoped sheet, unlike a metal that is evaporated straight onto one. The free sheet's edges are moved rigidly, which leaves out the contact's screening of the gap and the mixing of their states. Barriers read from transistors can be far lower. Only pure Fe, Co and Ni have spin, and no charge density wave is looked for, though a contact's free top layer can relax into one. The sheet can shift one thin slab's work function by up to about 0.3 eV.", "caution": "Some of these results are doubtful; see the notes after them.", "definitions": "The electron barrier is the sheet's conduction edge less the Fermi level, and the hole barrier the Fermi level less its valence edge. The spacing is between the two facing planes of atoms. The work of separation parts the two without letting either relax.", "free_sheet": {"structure": "quintuple layer", "lattice_A": [4.129, 4.129], "ionisation_energy_eV": 6.283, "electron_affinity_eV": 5.511}, "values": {"electron_barrier_eV": -0.856, "hole_barrier_eV": 1.628, "work_function_of_slab_underside_eV": 4.226, "vacuum_level_change_on_adding_sheet_eV": 0.445, "rigid_work_of_separation_J_per_m2": 0.263, "spacing_between_outer_planes_A": 3.254}, "cells": [{"contact_thickness": "6 planes", "contact_strains": [-0.0068, -0.0068], "area_A2": 191.98, "weight": 0.5, "values": {"electron_barrier_eV": -0.862, "hole_barrier_eV": 1.634, "work_function_of_slab_underside_eV": 4.207, "vacuum_level_change_on_adding_sheet_eV": 0.458, "rigid_work_of_separation_J_per_m2": 0.262, "spacing_between_outer_planes_A": 3.251}, "largest_force_eV_per_A": 0.005, "structure_from_learned_potential": {"cell_A": [[-4.129, 14.305, 0.0], [-10.324, -10.729, 0.0], [0.0, 0.0, 33.465]], "symbols": ["Bi", "Bi", "Se", "Se", "Se", "Bi", "Bi", "Se", "Se", "Se", "Bi", "Bi", "Se", "Se", "Se", "Bi", "Bi", "Se", "Se", "Se", "Bi", "Bi", "Se", "Se", "Se", "Bi", "Bi", "Se", "Se", "Se", "Bi", "Bi", "Se", "Se", "Se", "Bi", "Bi", "Se", "Se", "Se", "Bi", "Bi", "Se", "Se", "Se", "Bi", "Bi", "Se", "Se", "Se", "Bi", "Bi", "Se", "Se", "Se", "Bi", "Bi", "Se", "Se", "Se", "Bi", "Bi", "Se", "Se", "Se", "Sb", "Sb", "Sb", "Sb", "Sb", "Sb", "Sb", "Sb", "Sb", "Sb", "Sb", "Sb", "Sb", "Sb", "Sb", "Sb", "Sb", "Sb", "Sb", "Sb", "Sb", "Sb", "Sb", "Sb", "Sb", "Sb", "Sb", "Sb", "Sb", "Sb", "Sb", "Sb", "Sb", "Sb", "Sb", "Sb", "Sb", "Sb", "Sb", "Sb", "Sb", "Sb", "Sb", "Sb", "Sb", "Sb", "Sb", "Sb", "Sb", "Sb", "Sb", "Sb", "Sb", "Sb", "Sb", "Sb", "Sb", "Sb", "Sb", "Sb", "Sb", "Sb", "Sb", "Sb", "Sb", "Sb", "Sb", "Sb", "Sb", "Sb", "Sb", "Sb"], "positions_A": [[-21.055, -5.31, 24.916], [-18.977, -4.117, 21.12], [-21.053, -2.888, 22.95], [-21.055, -5.231, 19.505], [-18.978, -4.121, 26.465], [-23.121, -1.733, 24.899], [-21.007, -0.508, 21.028], [-23.112, 0.659, 22.884], [-23.034, -1.682, 19.43], [-21.045, -0.555, 26.454], [-25.176, 1.837, 24.882], [-23.111, 3.032, 20.97], [-25.17, 4.216, 22.883], [-25.162, 1.838, 19.362], [-23.107, 3.008, 26.443], [-18.974, -1.736, 24.92], [-16.857, -0.552, 21.049], [-18.935, 0.65, 22.938], [-18.894, -1.746, 19.518], [-16.888, -0.546, 26.452], [-21.038, 1.83, 24.89], [-18.952, 3.03, 20.982], [-21.05, 4.175, 22.919], [-20.987, 1.864, 19.4], [-18.973, 3.005, 26.44], [-23.111, 5.403, 24.899], [-21.07, 6.573, 21.041], [-23.133, 7.774, 22.948], [-23.175, 5.453, 19.428], [-21.054, 6.583, 26.451], [-16.904, 1.84, 24.88], [-14.841, 3.048, 20.981], [-16.906, 4.22, 22.944], [-16.866, 1.817, 19.419], [-14.828, 3.046, 26.439], [-18.982, 5.399, 24.879], [-16.919, 6.594, 20.982], [-18.994, 7.76, 22.94], [-19.005, 5.405, 19.415], [-16.935, 6.612, 26.439], [-21.048, 8.978, 24.92], [-18.961, 10.14, 21.035], [-21.004, 11.366, 22.953], [-21.094, 8.947, 19.517], [-18.987, 10.187, 26.455], [-12.784, 1.848, 24.888], [-10.755, 3.045, 21.02], [-12.798, 4.26, 22.937], [-12.809, 1.865, 19.397], [-10.707, 3.037, 26.454], [-14.86, 5.419, 24.876], [-12.795, 6.656, 21.035], [-14.88, 7.833, 22.923], [-14.837, 5.454, 19.412], [-12.797, 6.629, 26.45], [-16.926, 8.984, 24.89], [-14.839, 10.194, 20.973], [-16.897, 11.376, 22.888], [-16.917, 8.944, 19.405], [-14.871, 10.197, 26.443], [-18.972, 12.569, 24.903], [-16.896, 13.75, 20.974], [-18.922, 14.966, 22.925], [-18.959, 12.482, 19.442], [-16.891, 13.773, 26.444], [-9.334, 8.93, 16.279], [-9.308, -6.613, 16.33], [-0.014, -0.015, 16.325], [-4.146, -1.176, 16.326], [-8.268, -2.404, 16.388], [-3.078, 2.981, 16.324], [-7.174, 1.801, 16.337], [-11.348, 0.602, 16.386], [-2.079, 7.165, 16.377], [-6.175, 5.994, 16.277], [-10.303, 4.735, 16.282], [-5.206, 10.177, 16.326], [-7.878, 4.164, 14.778], [-12.051, 2.947, 14.804], [-2.759, 9.559, 14.852], [-6.896, 8.379, 14.773], [-11.038, 7.12, 14.774], [-5.878, 12.54, 14.781], [-5.886, -2.962, 14.805], [-9.994, -4.184, 14.853], [-0.694, 2.358, 14.781], [-4.796, 1.204, 14.785], [-8.934, -0.006, 14.862], [-3.752, 5.38, 14.798], [-8.603, 6.556, 12.445], [-12.732, 5.364, 12.445], [-3.441, 11.921, 12.445], [-7.571, 10.729, 12.445], [-7.571, -4.768, 12.445], [-2.409, 0.596, 12.445], [-6.538, -0.596, 12.445], [-10.668, -1.788, 12.445], [-11.7, -5.96, 12.445], [-5.506, 3.576, 12.445], [-9.635, 2.384, 12.445], [-4.474, 7.748, 12.445], [-7.227, 1.788, 10.926], [-11.356, 0.596, 10.926], [-2.065, 7.152, 10.926], [-6.194, 5.96, 10.926], [-10.324, 4.768, 10.926], [-5.162, 10.133, 10.926], [-9.291, 8.941, 10.926], [-9.291, -6.556, 10.926], [-4.13, 14.305, 10.926], [-4.13, -1.192, 10.926], [-8.259, -2.384, 10.926], [-3.097, 2.98, 10.926], [-7.915, 4.172, 8.518], [-12.044, 2.98, 8.518], [-2.753, 9.537, 8.518], [-6.882, 8.344, 8.518], [-11.012, 7.152, 8.518], [-5.85, 12.517, 8.518], [-5.85, -2.98, 8.518], [-9.98, -4.172, 8.518], [-0.688, 2.384, 8.518], [-4.818, 1.192, 8.518], [-8.947, 0.0, 8.518], [-3.785, 5.364, 8.518], [-6.538, -0.596, 7.0], [-10.668, -1.788, 7.0], [-1.376, 4.768, 7.0], [-5.506, 3.576, 7.0], [-9.635, 2.384, 7.0], [-4.474, 7.748, 7.0], [-8.603, 6.556, 7.0], [-12.732, 5.364, 7.0], [-3.441, 11.921, 7.0], [-7.571, 10.729, 7.0], [-7.571, -4.768, 7.0], [-2.409, 0.596, 7.0]]}, "structure_after_dft": {"cell_A": [[-4.129, 14.305, 0.0], [-10.324, -10.729, 0.0], [0.0, 0.0, 33.465]], "symbols": ["Bi", "Bi", "Se", "Se", "Se", "Bi", "Bi", "Se", "Se", "Se", "Bi", "Bi", "Se", "Se", "Se", "Bi", "Bi", "Se", "Se", "Se", "Bi", "Bi", "Se", "Se", "Se", "Bi", "Bi", "Se", "Se", "Se", "Bi", "Bi", "Se", "Se", "Se", "Bi", "Bi", "Se", "Se", "Se", "Bi", "Bi", "Se", "Se", "Se", "Bi", "Bi", "Se", "Se", "Se", "Bi", "Bi", "Se", "Se", "Se", "Bi", "Bi", "Se", "Se", "Se", "Bi", "Bi", "Se", "Se", "Se", "Sb", "Sb", "Sb", "Sb", "Sb", "Sb", "Sb", "Sb", "Sb", "Sb", "Sb", "Sb", "Sb", "Sb", "Sb", "Sb", "Sb", "Sb", "Sb", "Sb", "Sb", "Sb", "Sb", "Sb", "Sb", "Sb", "Sb", "Sb", "Sb", "Sb", "Sb", "Sb", "Sb", "Sb", "Sb", "Sb", "Sb", "Sb", "Sb", "Sb", "Sb", "Sb", "Sb", "Sb", "Sb", "Sb", "Sb", "Sb", "Sb", "Sb", "Sb", "Sb", "Sb", "Sb", "Sb", "Sb", "Sb", "Sb", "Sb", "Sb", "Sb", "Sb", "Sb", "Sb", "Sb", "Sb", "Sb", "Sb", "Sb", "Sb", "Sb", "Sb"], "positions_A": [[-21.046, -5.308, 24.954], [-18.978, -4.12, 21.134], [-21.049, -2.904, 23.008], [-21.058, -5.265, 19.545], [-18.976, -4.122, 26.504], [-23.114, -1.734, 24.939], [-21.023, -0.524, 21.076], [-23.112, 0.652, 22.954], [-23.063, -1.706, 19.49], [-21.044, -0.554, 26.492], [-25.17, 1.839, 24.926], [-23.114, 3.03, 21.025], [-25.168, 4.218, 22.952], [-25.169, 1.835, 19.433], [-23.106, 3.011, 26.482], [-18.969, -1.736, 24.956], [-16.877, -0.553, 21.089], [-18.945, 0.643, 23.0], [-18.928, -1.744, 19.552], [-16.891, -0.548, 26.494], [-21.033, 1.83, 24.932], [-18.965, 3.026, 21.046], [-21.048, 4.186, 22.984], [-21.004, 1.852, 19.469], [-18.973, 3.008, 26.484], [-23.104, 5.407, 24.939], [-21.064, 6.583, 21.083], [-23.124, 7.783, 23.006], [-23.153, 5.439, 19.485], [-21.051, 6.588, 26.492], [-16.899, 1.842, 24.928], [-14.843, 3.04, 21.045], [-16.908, 4.22, 23.01], [-16.885, 1.823, 19.486], [-14.828, 3.042, 26.484], [-18.977, 5.402, 24.927], [-16.92, 6.6, 21.046], [-18.996, 7.771, 23.003], [-18.998, 5.403, 19.483], [-16.93, 6.613, 26.484], [-21.043, 8.982, 24.956], [-18.968, 10.156, 21.079], [-21.019, 11.367, 23.01], [-21.076, 8.959, 19.551], [-18.984, 10.189, 26.493], [-12.777, 1.85, 24.93], [-10.743, 3.037, 21.07], [-12.792, 4.252, 23.0], [-12.806, 1.857, 19.468], [-10.706, 3.034, 26.492], [-14.855, 5.422, 24.926], [-12.793, 6.639, 21.081], [-14.875, 7.823, 22.989], [-14.847, 5.439, 19.482], [-12.791, 6.626, 26.492], [-16.923, 8.988, 24.932], [-14.843, 10.192, 21.029], [-16.906, 11.377, 22.957], [-16.92, 8.954, 19.473], [-14.865, 10.195, 26.482], [-18.969, 12.572, 24.941], [-16.902, 13.751, 21.029], [-18.938, 14.962, 22.988], [-18.97, 12.51, 19.496], [-16.893, 13.769, 26.482], [-9.323, 8.928, 16.18], [-9.3, -6.606, 16.242], [-0.007, -0.013, 16.252], [-4.144, -1.18, 16.248], [-8.266, -2.402, 16.295], [-3.079, 2.985, 16.249], [-7.179, 1.802, 16.248], [-11.344, 0.601, 16.3], [-2.075, 7.165, 16.29], [-6.181, 5.992, 16.181], [-10.298, 4.744, 16.189], [-5.2, 10.168, 16.238], [-7.882, 4.16, 14.676], [-12.051, 2.946, 14.719], [-2.753, 9.553, 14.762], [-6.889, 8.376, 14.669], [-11.036, 7.125, 14.672], [-5.872, 12.537, 14.702], [-5.881, -2.958, 14.714], [-9.99, -4.181, 14.76], [-0.692, 2.359, 14.702], [-4.795, 1.203, 14.705], [-8.937, -0.006, 14.769], [-3.749, 5.377, 14.71], [-8.603, 6.556, 12.378], [-12.732, 5.364, 12.378], [-3.441, 11.921, 12.378], [-7.571, 10.729, 12.378], [-7.571, -4.768, 12.378], [-2.409, 0.596, 12.378], [-6.538, -0.596, 12.378], [-10.668, -1.788, 12.378], [-11.7, -5.96, 12.378], [-5.506, 3.576, 12.378], [-9.635, 2.384, 12.378], [-4.474, 7.748, 12.378], [-7.227, 1.788, 10.867], [-11.356, 0.596, 10.867], [-2.065, 7.152, 10.867], [-6.194, 5.96, 10.867], [-10.324, 4.768, 10.867], [-5.162, 10.133, 10.867], [-9.291, 8.941, 10.867], [-9.291, -6.556, 10.867], [-4.13, 14.305, 10.867], [-4.13, -1.192, 10.867], [-8.259, -2.384, 10.867], [-3.097, 2.98, 10.867], [-7.915, 4.172, 8.531], [-12.044, 2.98, 8.531], [-2.753, 9.537, 8.531], [-6.882, 8.344, 8.531], [-11.012, 7.152, 8.531], [-5.85, 12.517, 8.531], [-5.85, -2.98, 8.531], [-9.98, -4.172, 8.531], [-0.688, 2.384, 8.531], [-4.818, 1.192, 8.531], [-8.947, 0.0, 8.531], [-3.785, 5.364, 8.531], [-6.538, -0.596, 7.006], [-10.668, -1.788, 7.006], [-1.376, 4.768, 7.006], [-5.506, 3.576, 7.006], [-9.635, 2.384, 7.006], [-4.474, 7.748, 7.006], [-8.603, 6.556, 7.006], [-12.732, 5.364, 7.006], [-3.441, 11.921, 7.006], [-7.571, 10.729, 7.006], [-7.571, -4.768, 7.006], [-2.409, 0.596, 7.006]]}}, {"contact_thickness": "8 planes", "contact_strains": [-0.0068, -0.0068], "area_A2": 191.98, "weight": 0.5, "values": {"electron_barrier_eV": -0.85, "hole_barrier_eV": 1.621, "work_function_of_slab_underside_eV": 4.245, "vacuum_level_change_on_adding_sheet_eV": 0.432, "rigid_work_of_separation_J_per_m2": 0.264, "spacing_between_outer_planes_A": 3.257}, "largest_force_eV_per_A": 0.004, "structure_from_learned_potential": {"cell_A": [[-4.129, 14.305, 0.0], [-10.324, -10.729, 0.0], [0.0, 0.0, 37.41]], "symbols": ["Bi", "Bi", "Se", "Se", "Se", "Bi", "Bi", "Se", "Se", "Se", "Bi", "Bi", "Se", "Se", "Se", "Bi", "Bi", "Se", "Se", "Se", "Bi", "Bi", "Se", "Se", "Se", "Bi", "Bi", "Se", "Se", "Se", "Bi", "Bi", "Se", "Se", "Se", "Bi", "Bi", "Se", "Se", "Se", "Bi", "Bi", "Se", "Se", "Se", "Bi", "Bi", "Se", "Se", "Se", "Bi", "Bi", "Se", "Se", "Se", "Bi", "Bi", "Se", "Se", "Se", "Bi", "Bi", "Se", "Se", "Se", "Sb", "Sb", "Sb", "Sb", "Sb", "Sb", "Sb", "Sb", "Sb", "Sb", "Sb", "Sb", "Sb", "Sb", "Sb", "Sb", "Sb", "Sb", "Sb", "Sb", "Sb", "Sb", "Sb", "Sb", "Sb", "Sb", "Sb", "Sb", "Sb", "Sb", "Sb", "Sb", "Sb", "Sb", "Sb", "Sb", "Sb", "Sb", "Sb", "Sb", "Sb", "Sb", "Sb", "Sb", "Sb", "Sb", "Sb", "Sb", "Sb", "Sb", "Sb", "Sb", "Sb", "Sb", "Sb", "Sb", "Sb", "Sb", "Sb", "Sb", "Sb", "Sb", "Sb", "Sb", "Sb", "Sb", "Sb", "Sb", "Sb", "Sb", "Sb", "Sb", "Sb", "Sb", "Sb", "Sb", "Sb", "Sb", "Sb", "Sb", "Sb", "Sb", "Sb", "Sb", "Sb", "Sb", "Sb", "Sb", "Sb", "Sb", "Sb", "Sb", "Sb", "Sb", "Sb", "Sb"], "positions_A": [[-21.057, -5.306, 28.86], [-18.976, -4.118, 25.069], [-21.05, -2.886, 26.898], [-21.052, -5.228, 23.449], [-18.978, -4.122, 30.41], [-23.125, -1.731, 28.837], [-21.004, -0.508, 24.967], [-23.11, 0.657, 26.816], [-23.032, -1.683, 23.367], [-21.046, -0.556, 30.393], [-25.176, 1.836, 28.814], [-23.111, 3.03, 24.905], [-25.169, 4.217, 26.814], [-25.161, 1.838, 23.295], [-23.106, 3.001, 30.375], [-18.97, -1.738, 28.865], [-16.851, -0.556, 24.99], [-18.927, 0.644, 26.88], [-18.891, -1.748, 23.462], [-16.879, -0.544, 30.393], [-21.034, 1.823, 28.825], [-18.951, 3.027, 24.923], [-21.05, 4.17, 26.858], [-20.984, 1.86, 23.338], [-18.969, 2.998, 30.376], [-23.112, 5.398, 28.837], [-21.074, 6.569, 24.982], [-23.134, 7.775, 26.895], [-23.173, 5.454, 23.365], [-21.055, 6.572, 30.391], [-16.897, 1.838, 28.818], [-14.839, 3.048, 24.922], [-16.905, 4.219, 26.885], [-16.864, 1.816, 23.362], [-14.823, 3.051, 30.375], [-18.985, 5.392, 28.816], [-16.92, 6.594, 24.924], [-19.0, 7.756, 26.882], [-19.004, 5.403, 23.358], [-16.941, 6.61, 30.375], [-21.051, 8.973, 28.865], [-18.962, 10.136, 24.976], [-21.002, 11.363, 26.902], [-21.094, 8.946, 23.461], [-18.987, 10.186, 30.394], [-12.781, 1.853, 28.823], [-10.756, 3.047, 24.96], [-12.795, 4.267, 26.879], [-12.807, 1.868, 23.336], [-10.704, 3.037, 30.391], [-14.863, 5.423, 28.813], [-12.795, 6.661, 24.976], [-14.882, 7.836, 26.863], [-14.836, 5.455, 23.356], [-12.804, 6.635, 30.39], [-16.934, 8.981, 28.825], [-14.839, 10.195, 24.908], [-16.898, 11.374, 26.821], [-16.919, 8.943, 23.344], [-14.878, 10.199, 30.375], [-18.968, 12.568, 28.843], [-16.894, 13.749, 24.91], [-18.916, 14.966, 26.866], [-18.959, 12.48, 23.38], [-16.884, 13.777, 30.376], [-9.333, 8.932, 20.208], [-9.31, -6.61, 20.257], [-0.015, -0.013, 20.25], [-4.144, -1.176, 20.252], [-8.268, -2.403, 20.311], [-3.079, 2.98, 20.249], [-7.175, 1.798, 20.264], [-11.347, 0.603, 20.309], [-2.079, 7.164, 20.301], [-6.174, 5.992, 20.208], [-10.305, 4.735, 20.212], [-5.202, 10.178, 20.254], [-7.879, 4.162, 18.704], [-12.052, 2.948, 18.725], [-2.758, 9.558, 18.772], [-6.894, 8.379, 18.7], [-11.038, 7.122, 18.7], [-5.876, 12.539, 18.703], [-5.883, -2.96, 18.727], [-9.994, -4.183, 18.773], [-0.694, 2.36, 18.703], [-4.796, 1.203, 18.706], [-8.935, -0.006, 18.781], [-3.752, 5.378, 18.72], [-8.603, 6.556, 16.381], [-12.732, 5.364, 16.381], [-3.441, 11.921, 16.381], [-7.571, 10.729, 16.381], [-7.571, -4.768, 16.381], [-2.409, 0.596, 16.381], [-6.538, -0.596, 16.381], [-10.668, -1.788, 16.381], [-11.7, -5.96, 16.381], [-5.506, 3.576, 16.381], [-9.635, 2.384, 16.381], [-4.474, 7.748, 16.381], [-7.227, 1.788, 14.865], [-11.356, 0.596, 14.865], [-2.065, 7.152, 14.865], [-6.194, 5.96, 14.865], [-10.324, 4.768, 14.865], [-5.162, 10.133, 14.865], [-9.291, 8.941, 14.865], [-9.291, -6.556, 14.865], [-4.13, 14.305, 14.865], [-4.13, -1.192, 14.865], [-8.259, -2.384, 14.865], [-3.097, 2.98, 14.865], [-7.915, 4.172, 12.434], [-12.044, 2.98, 12.434], [-2.753, 9.537, 12.434], [-6.882, 8.344, 12.434], [-11.012, 7.152, 12.434], [-5.85, 12.517, 12.434], [-5.85, -2.98, 12.434], [-9.98, -4.172, 12.434], [-0.688, 2.384, 12.434], [-4.818, 1.192, 12.434], [-8.947, 0.0, 12.434], [-3.785, 5.364, 12.434], [-6.538, -0.596, 10.916], [-10.668, -1.788, 10.916], [-1.376, 4.768, 10.916], [-5.506, 3.576, 10.916], [-9.635, 2.384, 10.916], [-4.474, 7.748, 10.916], [-8.603, 6.556, 10.916], [-12.732, 5.364, 10.916], [-3.441, 11.921, 10.916], [-7.571, 10.729, 10.916], [-7.571, -4.768, 10.916], [-2.409, 0.596, 10.916], [-7.227, 1.788, 8.521], [-11.356, 0.596, 8.521], [-2.065, 7.152, 8.521], [-6.194, 5.96, 8.521], [-10.324, 4.768, 8.521], [-5.162, 10.133, 8.521], [-9.291, 8.941, 8.521], [-9.291, -6.556, 8.521], [-4.13, 14.305, 8.521], [-4.13, -1.192, 8.521], [-8.259, -2.384, 8.521], [-3.097, 2.98, 8.521], [-5.85, -2.98, 7.0], [-9.98, -4.172, 7.0], [-11.012, -8.344, 7.0], [-4.818, 1.192, 7.0], [-8.947, 0.0, 7.0], [-3.785, 5.364, 7.0], [-7.915, 4.172, 7.0], [-12.044, 2.98, 7.0], [-13.077, -1.192, 7.0], [-6.882, 8.344, 7.0], [-11.012, 7.152, 7.0], [-5.85, 12.517, 7.0]]}, "structure_after_dft": {"cell_A": [[-4.129, 14.305, 0.0], [-10.324, -10.729, 0.0], [0.0, 0.0, 37.41]], "symbols": ["Bi", "Bi", "Se", "Se", "Se", "Bi", "Bi", "Se", "Se", "Se", "Bi", "Bi", "Se", "Se", "Se", "Bi", "Bi", "Se", "Se", "Se", "Bi", "Bi", "Se", "Se", "Se", "Bi", "Bi", "Se", "Se", "Se", "Bi", "Bi", "Se", "Se", "Se", "Bi", "Bi", "Se", "Se", "Se", "Bi", "Bi", "Se", "Se", "Se", "Bi", "Bi", "Se", "Se", "Se", "Bi", "Bi", "Se", "Se", "Se", "Bi", "Bi", "Se", "Se", "Se", "Bi", "Bi", "Se", "Se", "Se", "Sb", "Sb", "Sb", "Sb", "Sb", "Sb", "Sb", "Sb", "Sb", "Sb", "Sb", "Sb", "Sb", "Sb", "Sb", "Sb", "Sb", "Sb", "Sb", "Sb", "Sb", "Sb", "Sb", "Sb", "Sb", "Sb", "Sb", "Sb", "Sb", "Sb", "Sb", "Sb", "Sb", "Sb", "Sb", "Sb", "Sb", "Sb", "Sb", "Sb", "Sb", "Sb", "Sb", "Sb", "Sb", "Sb", "Sb", "Sb", "Sb", "Sb", "Sb", "Sb", "Sb", "Sb", "Sb", "Sb", "Sb", "Sb", "Sb", "Sb", "Sb", "Sb", "Sb", "Sb", "Sb", "Sb", "Sb", "Sb", "Sb", "Sb", "Sb", "Sb", "Sb", "Sb", "Sb", "Sb", "Sb", "Sb", "Sb", "Sb", "Sb", "Sb", "Sb", "Sb", "Sb", "Sb", "Sb", "Sb", "Sb", "Sb", "Sb", "Sb", "Sb", "Sb", "Sb", "Sb"], "positions_A": [[-21.045, -5.308, 28.868], [-18.977, -4.121, 25.044], [-21.047, -2.906, 26.921], [-21.056, -5.267, 23.456], [-18.975, -4.122, 30.418], [-23.112, -1.734, 28.852], [-21.023, -0.525, 24.988], [-23.11, 0.651, 26.868], [-23.064, -1.709, 23.402], [-21.043, -0.553, 30.406], [-25.169, 1.838, 28.84], [-23.113, 3.029, 24.938], [-25.168, 4.218, 26.867], [-25.168, 1.834, 23.346], [-23.106, 3.012, 30.396], [-18.968, -1.736, 28.87], [-16.878, -0.554, 25.0], [-18.945, 0.642, 26.914], [-18.93, -1.745, 23.463], [-16.89, -0.548, 30.407], [-21.032, 1.831, 28.845], [-18.965, 3.025, 24.959], [-21.046, 4.187, 26.898], [-21.005, 1.85, 23.382], [-18.972, 3.008, 30.398], [-23.103, 5.407, 28.852], [-21.063, 6.583, 24.994], [-23.122, 7.783, 26.919], [-23.15, 5.438, 23.398], [-21.05, 6.588, 30.406], [-16.898, 1.842, 28.841], [-14.842, 3.038, 24.958], [-16.908, 4.22, 26.924], [-16.885, 1.823, 23.399], [-14.827, 3.041, 30.397], [-18.976, 5.402, 28.84], [-16.92, 6.6, 24.959], [-18.994, 7.771, 26.916], [-18.997, 5.402, 23.396], [-16.928, 6.613, 30.397], [-21.042, 8.982, 28.87], [-18.968, 10.156, 24.991], [-21.019, 11.367, 26.923], [-21.074, 8.959, 23.462], [-18.982, 10.188, 30.407], [-12.777, 1.849, 28.844], [-10.741, 3.036, 24.982], [-12.79, 4.251, 26.914], [-12.805, 1.856, 23.381], [-10.706, 3.033, 30.405], [-14.853, 5.421, 28.839], [-12.791, 6.637, 24.994], [-14.873, 7.822, 26.903], [-14.846, 5.437, 23.395], [-12.789, 6.626, 30.405], [-16.921, 8.987, 28.845], [-14.842, 10.191, 24.942], [-16.906, 11.376, 26.872], [-16.919, 8.955, 23.386], [-14.863, 10.195, 30.396], [-18.968, 12.57, 28.855], [-16.902, 13.75, 24.942], [-18.938, 14.961, 26.902], [-18.971, 12.512, 23.408], [-16.892, 13.768, 30.396], [-9.322, 8.929, 20.085], [-9.299, -6.605, 20.148], [-0.006, -0.013, 20.159], [-4.144, -1.179, 20.156], [-8.266, -2.402, 20.202], [-3.078, 2.986, 20.156], [-7.179, 1.803, 20.155], [-11.343, 0.602, 20.207], [-2.074, 7.165, 20.197], [-6.181, 5.993, 20.086], [-10.297, 4.744, 20.094], [-5.2, 10.168, 20.144], [-7.881, 4.161, 18.58], [-12.051, 2.945, 18.625], [-2.752, 9.553, 18.668], [-6.888, 8.377, 18.574], [-11.035, 7.125, 18.577], [-5.872, 12.538, 18.609], [-5.88, -2.956, 18.62], [-9.99, -4.181, 18.667], [-0.692, 2.359, 18.609], [-4.794, 1.204, 18.612], [-8.937, -0.005, 18.675], [-3.747, 5.377, 18.616], [-8.603, 6.556, 16.287], [-12.732, 5.364, 16.287], [-3.441, 11.921, 16.287], [-7.571, 10.729, 16.287], [-7.571, -4.768, 16.287], [-2.409, 0.596, 16.287], [-6.538, -0.596, 16.287], [-10.668, -1.788, 16.287], [-11.7, -5.96, 16.287], [-5.506, 3.576, 16.287], [-9.635, 2.384, 16.287], [-4.474, 7.748, 16.287], [-7.227, 1.788, 14.772], [-11.356, 0.596, 14.772], [-2.065, 7.152, 14.772], [-6.194, 5.96, 14.772], [-10.324, 4.768, 14.772], [-5.162, 10.133, 14.772], [-9.291, 8.941, 14.772], [-9.291, -6.556, 14.772], [-4.13, 14.305, 14.772], [-4.13, -1.192, 14.772], [-8.259, -2.384, 14.772], [-3.097, 2.98, 14.772], [-7.915, 4.172, 12.466], [-12.044, 2.98, 12.466], [-2.753, 9.537, 12.466], [-6.882, 8.344, 12.466], [-11.012, 7.152, 12.466], [-5.85, 12.517, 12.466], [-5.85, -2.98, 12.466], [-9.98, -4.172, 12.466], [-0.688, 2.384, 12.466], [-4.818, 1.192, 12.466], [-8.947, 0.0, 12.466], [-3.785, 5.364, 12.466], [-6.538, -0.596, 10.952], [-10.668, -1.788, 10.952], [-1.376, 4.768, 10.952], [-5.506, 3.576, 10.952], [-9.635, 2.384, 10.952], [-4.474, 7.748, 10.952], [-8.603, 6.556, 10.952], [-12.732, 5.364, 10.952], [-3.441, 11.921, 10.952], [-7.571, 10.729, 10.952], [-7.571, -4.768, 10.952], [-2.409, 0.596, 10.952], [-7.227, 1.788, 8.62], [-11.356, 0.596, 8.62], [-2.065, 7.152, 8.62], [-6.194, 5.96, 8.62], [-10.324, 4.768, 8.62], [-5.162, 10.133, 8.62], [-9.291, 8.941, 8.62], [-9.291, -6.556, 8.62], [-4.13, 14.305, 8.62], [-4.13, -1.192, 8.62], [-8.259, -2.384, 8.62], [-3.097, 2.98, 8.62], [-5.85, -2.98, 7.095], [-9.98, -4.172, 7.095], [-11.012, -8.344, 7.095], [-4.818, 1.192, 7.095], [-8.947, 0.0, 7.095], [-3.785, 5.364, 7.095], [-7.915, 4.172, 7.095], [-12.044, 2.98, 7.095], [-13.077, -1.192, 7.095], [-6.882, 8.344, 7.095], [-11.012, 7.152, 7.095], [-5.85, 12.517, 7.095]]}}], "notes_on_the_results": {"notes": ["in the slab's own method the sheet's conduction edge lies at −0.35 eV from the Fermi level, so with 0.1 eV of smearing electrons enter that band and hold the Fermi level there; the electron barrier uses HSE06's edge with its spin–orbit shift, which lies at −0.51 eV from that one", "a negative electron barrier means that there is none, and its size is overstated, by up to 0.51 eV, since in the slab's own method, which has no spin–orbit coupling, that band begins to fill so much later"]}, "run_times": ["starting structure from the learned potential PET-MAD, 2 runs (137 to 161 atoms): 27 to 41 s each on 16 vCPUs (AMD EPYC, Intel Xeon).", "r²SCAN+rVV10 relaxation in our DFT code, 2 runs (137 to 161 atoms): 1,780 to 2,222 s each on 60 vCPUs (AMD EPYC).", "r²SCAN+rVV10 single point in our DFT code, 2 runs (137 to 161 atoms): 263 to 980 s each on 60 vCPUs (AMD EPYC, Intel Xeon).", "r²SCAN+rVV10 single points on the whole and its two parts in our DFT code, 2 runs (137 to 161 atoms): 460 to 846 s each on 60 vCPUs (Intel Xeon).", "HSE06 run on the free sheet of Bi₂Se₃ for its spin–orbit shifts, without the coupling, started from r²SCAN, in our DFT code (5 atoms): 58 s on 16 vCPUs (Intel Xeon).", "HSE06 run on the free sheet of Bi₂Se₃ for its spin–orbit shifts, with the coupling, started from r²SCAN, in our DFT code (5 atoms): 725 s on 16 vCPUs (Intel Xeon)."]}